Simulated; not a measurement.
{"formula": "MgCdTe2", "space_group": "R3m", "property": "point defect", "of": {"defect": "Te on Cd's site"}, "method": {"name": "HSE06 supercell at one k-point, with the atoms held where r²SCAN+rVV10 left them after a search in PBEsol, and corrected for its size", "program": "VASP 6.6.1, with our DFT code for the band gap and the permittivities, and pydefect 0.10.1 for the correction", "known_error": "This sort of defect wasn't checked systematically, but donors' levels deeper than 0.1 eV were 0.3 eV from measured ones on average, and anion vacancies' 0.5 eV."}, "notes": ["Charges from +4 to −2 were calculated, in a supercell of 48 atoms whose images lie 12.1 Å apart. There, at one mean-value k-point, away from Γ, VASP relaxed 27 defect structures with PBEsol, and then, with r²SCAN+rVV10, the best at each charge that the defect held. A relaxation stops, often at its first step in the second functional, once it is predicted to gain under 4 meV more in the first or 8 meV in the second, and that gain is counted. One that runs out of steps may have up to 50 meV left. The size correction (after Kumagai and Oba) uses a static permittivity of 8.6 to 8.7 by axis.", "The remaining notes are on the crystal's structure and ground state.", "The gap in r²SCAN+rVV10 is typically 20 to 30% too narrow, by our tests.", "With spin–orbit coupling a gap in r²SCAN+rVV10 is usually too narrow, so it needn't be nearer the real one than the gap without."], "caution": "Some of these results are doubtful; see the notes after them.", "values": {"host_band_gap_eV": 2.22, "stable_charges": [2, 1, 0, -2], "transition_levels": [{"charges": "+2/+1", "above_valence_band_eV": 0.28, "below_conduction_band_eV": 1.94}, {"charges": "+1/0", "above_valence_band_eV": 0.58, "below_conduction_band_eV": 1.64}, {"charges": "0/-2", "above_valence_band_eV": 1.59, "below_conduction_band_eV": 0.63}]}, "structure": {"cell": {"a": 4.585, "c": 22.399}, "sites": [["Mg", "3a", 0, 0, 0], ["Cd", "3a", 0, 0, 0.4986], ["Te", "3a", 0, 0, 0.3725], ["Te", "3a", 0, 0, 0.8755]], "relaxed_in": "r²SCAN+rVV10", "starting_structure": "a calculated one from the Alexandria database"}, "ground_state": {"method": "r²SCAN+rVV10", "program": "our DFT code", "energy_above_hull_meV_per_atom": 2, "magnetic_order": "none"}, "notes_on_the_results": {"notes": ["VASP then ran HSE06 on five of the defect's structures and on the perfect cell, with the atoms held. Those are the states that were stable in r²SCAN or might become so, and the hybrid hasn't tested any other charge. The valence-band top is the perfect cell's highest level, moved by r²SCAN's step from its k-point to the true top, and the gap of 2.2 eV is HSE06's by our DFT code. These values leave out spin–orbit coupling, which narrows the ground state's gap by 0.26 eV.", "As the Fermi level rises through the gap, the defect's charge goes from +2 to +1, then 0, then −2. (+2/+1) lies 0.28 eV above the valence-band top and 1.94 eV below the conduction-band bottom. (+1/0) lies 0.58 eV above the valence-band top and 1.64 eV below the conduction-band bottom. (0/−2) lies 1.59 eV above the valence-band top and 0.63 eV below the conduction-band bottom. It takes more than one electron at once (negative U), and there the charge −1 lies 0.13 eV higher.", "Counting from the valence-band top, the study from r²SCAN+rVV10's energies, in the same gap, has (+2/+1) at 0.24 eV; (+1/0) at 0.64 eV; (0/−2) at 1.53 eV.", "At a charge of +2, it has 4 Te at 2.93 to 3.03 Å, where Cd had 4 Te at 2.82 Å. At a charge of +1, with one unpaired electron and 88% of the atoms' spin on two Te, it has 4 Te at 2.93 to 3.38 Å, where Cd had 4 Te at 2.82 Å, and lies 0.7 Å off the site. At a charge of 0, it has 3 Te at 2.92 to 2.98 Å, where Cd had 4 Te at 2.82 Å (of which 1 Te is now 3.81 Å away), and lies 1.1 Å off the site. At a charge of −2, it has 2 Te at 2.81 to 3.19 Å and 2 Mg at 2.86 Å, where Cd had 4 Te at 2.82 Å (of which 2 Te are now 3.87 Å away), and lies 1.9 Å off the site, and one Te atom has moved 1.3 Å away from the defect's site.", "That near the valence-band top, and at so high a charge, (+2/+1) may not lie in the gap at all, given the error of the correction for the cell's size.", "Places off the site weren't searched at a charge of +4, and so small an ion may lie lower at one. Only the nearest neighbours are listed, so longer bonds may be left out."]}, "run_times": {"this_property": ["Our DFT code, r²SCAN single point, 2 runs (4 atoms): 4 s (64 k-points) and 8 s (256 k-points) on 4 vCPUs (AMD EPYC).", "Our DFT code, r²SCAN single point with band energies, 3 runs (4 atoms): from 4 s (196 k-points, bands at 4 k-points) to 11 s (64 k-points, bands at 68 k-points) on 4 vCPUs (AMD EPYC), summing to 20 s.", "Our DFT code, HSE06 single point (4 atoms, 64 k-points): 15 s on 16 vCPUs (AMD EPYC).", "Our DFT code, r²SCAN DFPT Γ-point phonons, permittivity and Born charges with their ground state (4 atoms, 108 k-points, 500-point k-mesh for the density and further k-points of its own for the field's response): 48 s on 4 vCPUs (AMD EPYC).", "pydefect, finite-size charge corrections, 29 runs: 2 to 4 s each on 4 vCPUs, summing to 69 s.", "Its runs, timed or not, include those on the perfect crystal, and the semilocal search for the defect's structures."]}}